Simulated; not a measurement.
{"formula": "Ca12Al14O33", "space_group": "I-4", "property": "the optical frequencies, with the atoms that move in each", "method": {"name": "lattice dynamics at Γ, starting from the crystal as relaxed in BEEF-vdW", "program": "VASP 6.6.1", "run_in": "BEEF-vdW", "as_run": ["VASP calculated the vibrations at Γ from displacements in BEEF-vdW, for the relaxed crystal."], "in_general": "The harmonic frequencies at the zone centre of the primitive cell are calculated in the ground state's own method and magnetic order, for a metal or an insulator. They leave out the longitudinal shift, anharmonicity and the rest of the zone, so they can't show that a crystal is stable. Against 15 or more crystals' measurements, r²SCAN's and HSE06's highest frequency was typically 2 or 3% off, more if soft. Our DFT code gives the force constants, or VASP the forces on displaced atoms, from which our own scripts take them. The scripts impose the crystal's symmetry and the acoustic sum rule, and find the modes.", "caveats": ["The real crystal has an extra oxide ion in a sixth of its cages, at random. This is an ordered model of it."]}, "notes": ["VASP calculated the vibrations at Γ from displacements in BEEF-vdW, for the relaxed crystal."], "values": {"lowest_optical_vibration_at_Γ_in_cm⁻¹": 52, "highest_vibration_at_Γ_without_the_longitudinal_shift_in_cm⁻¹": 894}, "structure": {"cell": {"a": 12.147, "c": 12.04}, "sites": [["Ca", "4e", 0, 0, 0.3232], ["Ca", "4f", 0, 0.5, 0.515], ["Ca", "8g", 0.1108, 0.2467, 0.1228], ["Ca", "8g", 0.136, 0.7539, 0.6234], ["Al", "2a", 0, 0, 0], ["Al", "2c", 0, 0.5, 0.25], ["Al", "8g", 0.0166, 0.7694, 0.8566], ["Al", "8g", 0.0182, 0.7298, 0.3924], ["Al", "8g", 0.1259, 0.2505, 0.6256], ["O", "2b", 0, 0, 0.5], ["O", "8g", 0.0353, 0.1921, 0.7231], ["O", "8g", 0.0374, 0.3081, 0.5249], ["O", "8g", 0.0581, 0.5969, 0.3411], ["O", "8g", 0.0595, 0.8931, 0.921], ["O", "8g", 0.0672, 0.3177, 0.9359], ["O", "8g", 0.069, 0.1948, 0.3071], ["O", "8g", 0.1472, 0.7112, 0.816], ["O", "8g", 0.1534, 0.7797, 0.4271]], "relaxed_in": "BEEF-vdW", "starting_structure": "a calculated one from the Alexandria database"}, "notes_on_the_results": {"notes": ["Optical vibrations at Γ in cm⁻¹, each with the element that has the largest share of its kinetic energy: 52 (×2, 70% O), 74 (72% Ca), 78 (×2, 79% O), 99 (50% O), 118 (×2, 53% O), 124 (61% O), 131 (×2, 50% Ca), 136 (60% Ca), 136 (70% Ca), 146 (×2, 59% Ca), 148 (×2, 46% O), 148 (56% Ca), 150 (56% Ca), 153 (47% Ca), 154 (45% O), 156 (×2, 77% Ca), 160 (68% Ca), 165 (60% Ca), 167 (×2, 50% Ca), 167 (57% Ca), 171 (48% Ca), 173 (×2, 63% Ca), 175 (61% Ca), 175 (74% Ca), 180 (45% O), 182 (×2, 46% Ca), 192 (×2, 65% Ca), 196 (57% O), 197 (52% O), 199 (×2, 47% Ca), 205 (44% Ca), 211 (×2, 51% O), 217 (51% O), 224 (50% O), 225 (×2, 50% O), 227 (69% O), 234 (46% O), 235 (71% O), 236 (×2, 53% Ca), 241 (50% Ca), 244 (×2, 60% O), 247 (46% Ca), 247 (70% Ca), 251 (×2, 61% Ca), 254 (59% O), 260 (×2, 55% O), 260 (67% O), 262 (60% O), 263 (64% O), 266 (×2, 60% O), 267 (47% O), 277 (×2, 58% O), 279 (56% O), 285 (67% O), 291 (71% O), 293 (×2, 64% O), 296 (79% O), 300 (82% O), 303 (×2, 69% O), 310 (80% O), 320 (83% O), 325 (×2, 55% O), 331 (70% O), 332 (49% O), 334 (×2, 50% O), 337 (49% O), 344 (×2, 57% O), 348 (70% O), 366 (74% O), 368 (×2, 73% O), 374 (78% O), 376 (76% O), 388 (×2, 61% O), 391 (79% O), 395 (×2, 79% O), 396 (75% O), 397 (65% O), 404 (69% O), 404 (×2, 72% O), 406 (75% O), 417 (77% O), 423 (×2, 78% O), 423 (79% O), 425 (73% O), 436 (61% O), 442 (×2, 59% O), 487 (×2, 57% O), 494 (61% O), 500 (69% O), 500 (61% O), 521 (61% O), 541 (67% O), 552 (×2, 59% O), 554 (60% O), 556 (56% Al), 565 (×2, 53% Al), 573 (55% O), 582 (×2, 65% Al), 584 (54% Al), 595 (×2, 67% Al), 598 (50% Al), 605 (64% Al), 607 (71% Al), 617 (56% Al), 625 (×2, 63% Al), 744 (70% O), 751 (×2, 59% O), 752 (59% O), 779 (75% O), 780 (×2, 71% O), 783 (62% O), 785 (73% O), 788 (×2, 67% O), 796 (×2, 74% O), 804 (75% O), 811 (72% O), 814 (72% O), 814 (×2, 72% O), 820 (55% O), 841 (79% O), 850 (×2, 76% O), 850 (84% O), 852 (86% O), 860 (86% O), 862 (×2, 83% O), 880 (82% O), 880 (77% O), 889 (×2, 75% O), 894 (74% O). In a polar crystal these are the transverse frequencies.", "Each element's frequency in cm⁻¹, if one of its atoms moved in every primitive cell, all in step, with the other atoms held, as a root mean square over sites and directions: Ca 220, Al 525 and O 502. The root mean square of all the frequencies at Γ, with the three acoustic ones as zero, is 465 cm⁻¹."]}, "run_times": {"this_calculation": ["VASP, BEEF-vdW forces in one displaced cell for Γ phonons, 90 runs (59 atoms, 3×3×3 k-mesh): 18 to 59 min each on 16 vCPUs, summing to 43 h."]}}